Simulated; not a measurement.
{"formula": "Pb4FeSb6S14", "space_group": "P2_1/c", "property": "the elastic constants, and the bulk, shear and Young's moduli", "method": {"name": "small strains, starting from the crystal as relaxed in RPBE", "program": "our DFT code", "run_in": "RPBE", "as_run": ["Our DFT code strained the relaxed crystal, in RPBE."], "in_general": "The cell is strained slightly along each independent direction, its atoms are relaxed, and the elastic constants are read from the stresses, in the ground state's own method and magnetic order. The moduli are Hill's means for a dense polycrystal at 0 K. They say how a perfect crystal gives at first, and nothing of when it yields or breaks. Our DFT code, VASP or ABINIT gives the forces and stresses, and our own scripts fit the constants to them. Outside our DFT code they also relax the atoms, and they correct VASP's stress for its cutoff."}, "notes": ["Our DFT code strained the relaxed crystal, in RPBE."], "caution": "Some of these results are doubtful; see the notes after them.", "values": {"bulk_modulus_in_GPa": null, "shear_modulus_in_GPa": null, "Young's_modulus_in_GPa": null}, "structure": {"cell": {"a": 4.081, "b": 21.343, "c": 17.14, "beta": 91.91}, "sites": [["Pb", "4e", 0.036, 0.1362, 0.1725], ["Pb", "4e", 0.0536, 0.2477, 0.4079], ["Fe", "2a", 0, 0, 0], ["Sb", "4e", 0.4055, 0.6722, 0.904], ["Sb", "4e", 0.3925, 0.5765, 0.13], ["Sb", "4e", 0.4237, 0.0403, 0.8259], ["S", "4e", 0.0112, 0.5877, 0.5898], ["S", "4e", 0.0198, 0.0269, 0.2688], ["S", "4e", 0.0539, 0.1235, 0.4631], ["S", "4e", 0.0899, 0.2036, 0.6817], ["S", "4e", 0.4318, 0.7287, 0.4787], ["S", "4e", 0.4529, 0.6724, 0.2092], ["S", "4e", 0.4844, 0.549, 0.4158]], "relaxed_in": "RPBE", "starting_structure": "a measured one from the Crystallography Open Database"}, "notes_on_the_results": {"notes": ["Stiffness: a strain of about 1% moves atoms by up to 0.17 Å, too far for the stresses to be taken as linear in it, so there are no reliable elastic constants. The crystal is very soft along that motion, or unstable. Atoms of the site S4 move furthest, one of them roughly along a, under the strain ε₅ = −1.5%, ε₆ = +1.5% (x along a and y in the plane of a and b).", "A linear fit to the stresses all the same gives, in GPa, C₁₁ = 29.6, C₁₂ = 3.0, C₁₃ = 6.5, C₂₂ = 5.5, C₂₃ = 0.3, C₃₃ = 7.4, C₄₄ = 5.2, C₅₅ = 3.9, C₆₆ = 5.3, C₁₅ = −0.5, C₂₅ = −1.6, C₃₅ = −0.5, C₄₆ = −0.2 (atoms relaxed under strains of about 1%, x along a and y in the plane of a and b). Hill's mean of those gives a bulk modulus of 4.9 GPa and a shear modulus of 4.4 GPa. These numbers may be far off, and don't count as results."]}, "run_times": {"this_calculation": ["Our DFT code, RPBE relaxation in a fixed cell for the elastic constants, 9 runs (50 atoms, 99 k-points, spin-polarised): from 5.5 min (1 step) to 77 min (10 steps) on 32 vCPUs (AMD EPYC), summing to 5.4 h."]}}